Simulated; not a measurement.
{"case": "C in place of Si at the interface of IrSi(001) on Si(111)", "method": "The results below are calculated by density functional theory, and not measured. Each follows the name of its functional. The learned potential PET-MAD relaxed 295 starting structures. From its lowest, r²SCAN in our DFT code (PAW, 500 eV, Gaussian smearing of 0.1 eV) relaxed 21 to 0.02 eV/Å on a shifted 3×2 k-mesh, and gave the listed sites' values on 6×4. The slab has a dipole correction. Its two ends are held, at the distance that PET-MAD's relaxation or else the clean cell gave, unless r²SCAN's stress across it was over 0.3 GPa and so reset that. HSE06, also in our DFT code, ran on the whole cell at r²SCAN's structures. Its value is its difference from r²SCAN on 3×2, added to r²SCAN's. Taking that on 2×1 instead moves the energies and shifts that are given by up to 0.02 eV. For 4 of HSE06's sites our DFT code warned that a state with a gap or unpaired electrons might lie lower, which wasn't pursued. Band edges are the bulk crystal's in the same functional, placed in the cell by the potential at its atoms. For the lower density, only each region's lowest site, and any undistorted rival of a distorted one, were relaxed again by r²SCAN in a wider cell, with spin where they had it and values on 3×3. The meshes leave a change of under about 0.03 eV between the densities unresolved. A site has spin only where a moment is given. Nothing has spin–orbit coupling.", "check_against_measurements": "This method failed its check against measurements: r²SCAN missed 14 segregation and partition energies at silicides and germanides by 0.46 eV (root mean square), against 0.28 eV for guessing zero, though nearly all of those rest on one study each and about half weren't at equilibrium. Its shifts at the lowest site missed 22 measured changes in the effective barrier, mostly at unknown densities of dopant, by 0.26 eV, against 0.29 eV for guessing no change, and had the right sign for only 11 of the 15 that were 0.1 eV or more. No measurement tested the segregation energy from the semiconductor's interior, which site is lowest, the barriers themselves, or any value in HSE06 or at the lower density.", "numerical_checks": "In 24 cases at contacts, r²SCAN single points in VASP came within 0.08 eV of our DFT code's for one segregation energy each and any shift, and a finer k-mesh moved those by up to 0.04 eV. A longer search found no lower site for that energy but for a form of Se in Si that only a dense sheet can take. A slab thinner by a fifth moved four dopants' energies at one contact by up to 0.07 eV from the semiconductor's interior and 0.13 eV from the metal's.", "limits": "This is one ordered interface at 0 K, with one dopant atom in each cell. It has no steps, dislocations, vacancies, clusters or second phases, which can dominate a real sample, and nothing tests whether so much of the dopant would dissolve.", "interface": "Calculated figures here are r²SCAN's, unless another method is named. IrSi (MnP type, space group Pnma, with a = 5.54, b = 3.25 and c = 6.27 Å before straining) is laid with its (001) face on Si(111), and its [1 0 0] direction along the semiconductor's [1 −1 0]. The semiconductor has r²SCAN's own lattice, and the contact is strained to fit it, by +4.2% along that direction and +2.5% across it. That leaves it under a mean tension of 7.5 GPa, which a relaxed film lacks. That stress lowers a dopant's energy inside the contact by about 0.24 eV for each 5 Å³ that it adds, and does the opposite for one that shrinks the crystal. This orientation was picked because it fits a small cell, and needn't be the one in which a real film grows. Inside the contact, atoms have relaxed 0.06 Å (root mean square) off the strained crystal's sites. The Si ends in a plane of 6 Si. The next plane has 6 Si, and the one over it 4 Ir. At the interface, 2 Si lie off the contact's own sites, and are counted with it. The bonds from the semiconductor to the contact, up to 1.2 times the sum of the covalent radii, are 6 Si–Si of 2.30 to 2.48 Å. The slab has 29 Å of the semiconductor under 15 Å of the contact. The contact's far face is held on the strained crystal's sites, and is bare. Hydrogen closes every bond of the semiconductor's far face. The learned potential PET-MAD searched over where each crystal ends and how the two lie, with single atoms of Ir and Si added or removed, and r²SCAN relaxed 8 of its lowest structures. The lowest of those was taken. Short anneals with that potential then found no lower arrangement of the same atoms. The search may have missed a lower structure, and kept only abrupt ones, so any mixing or further reaction of the two crystals is left out. The structure wasn't compared with a measured one.", "definitions": "The segregation energy is that of the cell with C on the lowest site found at the interface, less that with it on the lowest found in one side's interior, both in place of Si. It is negative where the dopant prefers the interface, which reaches from about 4.6 Å under the boundary to 3.8 Å over it. The boundary is the height at which Si, below, meets IrSi. The energies in sites count from that lowest site at the interface. Every cell is neutral and has one dopant, so in an interior too the dopants form a sheet. Its carriers can pass to the other side, 1 to 2 nm away, so that reference isn't a bulk crystal's at a set Fermi level. The shift is the doped cell's barrier for electrons less the clean cell's, from the electrostatic potential at the deep atoms of each side, so that it includes any band bending in the first 1 to 2 nm. The barrier for holes changes by as much the other way. A barrier lies between the Fermi level and a band edge of bulk Si, and is negative where the Fermi level is in that band. C was also tried in place of Ir or as an interstitial, with DFT only where the potential put that near the lowest. Sites that replace different atoms are compared at the chemical potentials that the crystals Si and IrSi set.", "warnings": ["In r²SCAN the fit leaves IrSi under a mean tension of 7.5 GPa, which can move a misfitting dopant's energy there by tenths of an eV from a relaxed film's.", "Some of these results are doubtful; see the notes after them."], "dopant_density_in_1e14_per_cm2": 1.3, "segregation_energy_eV": {"from the interior of Si": {"r2SCAN": -0.59, "HSE06": -0.68}, "from the interior of IrSi": {"r2SCAN": -3.21, "HSE06": -3.44}}, "electron_barrier_shift_eV": {"r2SCAN": 0.0, "HSE06": 0.01}, "lowest_site_at_the_interface": {"relaxed_in": "r2SCAN", "place": "the first atomic layer of Si", "sort": "in place of Si", "height_over_the_boundary_A": -1.3, "neighbours": "4 Si at 1.94 to 2.02 Å", "replaces_atom": 126}, "partition_energy_eV": {"inside IrSi less inside Si": {"r2SCAN": 2.62, "HSE06": 2.75}}, "barriers_eV": {"r2SCAN": {"clean": {"for electrons": 0.61, "for holes": 0.17}, "doped": {"for electrons": 0.61, "for holes": 0.17}}, "HSE06": {"clean": {"for electrons": 0.87, "for holes": 0.28}, "doped": {"for electrons": 0.88, "for holes": 0.27}}}, "at_a_lower_density_in_r2SCAN": {"dopant_density_in_1e14_per_cm2": 0.65, "segregation_energy_eV": {"from the interior of Si": -0.59, "from the interior of IrSi": -3.24}, "electron_barrier_shift_eV": 0.0, "neighbours_at_the_interface": "4 Si at 1.95 to 2.02 Å"}, "over_all_sorts_of_site_in_r2SCAN": {"lowest_sort": {"at the interface": "in place of Si", "inside Si": "in place of Si", "inside IrSi": "in place of Ir"}, "segregation_energy_eV": {"from the interior of Si": -0.59, "from the interior of IrSi": -0.91}, "electron_barrier_shift_eV": 0.0}, "sites": [{"relaxed_in": "r2SCAN", "place": "the interior of Si", "sort": "in place of Si", "height_over_the_boundary_A": -14.5, "neighbours": "4 Si at 2.00 to 2.02 Å", "replaces_atom": 52, "counts_as_the_interface": false, "energy_eV": {"r2SCAN": 0.59, "HSE06": 0.68}}, {"relaxed_in": "r2SCAN", "place": "the sixth atomic layer of Si", "sort": "in place of Si", "height_over_the_boundary_A": -8.2, "neighbours": "4 Si at 2.00 to 2.02 Å", "replaces_atom": 83, "counts_as_the_interface": false, "energy_eV": {"r2SCAN": 0.55}}, {"relaxed_in": "r2SCAN", "place": "the third atomic layer of Si", "sort": "in place of Si", "height_over_the_boundary_A": -4.4, "neighbours": "4 Si at 1.97 to 2.01 Å", "replaces_atom": 109, "counts_as_the_interface": true, "energy_eV": {"r2SCAN": 0.35, "HSE06": 0.43}, "electron_barrier_shift_eV": {"r2SCAN": 0.0, "HSE06": -0.01}}, {"relaxed_in": "r2SCAN", "place": "the second atomic layer of Si", "sort": "in place of Si", "height_over_the_boundary_A": -2.0, "neighbours": "4 Si at 1.97 to 2.01 Å", "replaces_atom": 110, "counts_as_the_interface": true, "energy_eV": {"r2SCAN": 0.22}, "electron_barrier_shift_eV": {"r2SCAN": 0.0}}, {"relaxed_in": "r2SCAN", "place": "the first atomic layer of Si", "sort": "in place of Si", "height_over_the_boundary_A": -1.3, "neighbours": "4 Si at 1.94 to 2.02 Å", "replaces_atom": 126, "counts_as_the_interface": true, "energy_eV": {"r2SCAN": 0.0, "HSE06": 0.0}, "electron_barrier_shift_eV": {"r2SCAN": 0.0, "HSE06": 0.01}}, {"relaxed_in": "r2SCAN", "place": "the first atomic layer of Si", "sort": "in place of Si", "height_over_the_boundary_A": -1.2, "neighbours": "4 Si at 1.98 to 2.03 Å", "replaces_atom": 111, "counts_as_the_interface": true, "energy_eV": {"r2SCAN": 0.33}, "electron_barrier_shift_eV": {"r2SCAN": -0.08}}, {"relaxed_in": "r2SCAN", "place": "the interior of IrSi", "sort": "in place of Ir", "height_over_the_boundary_A": 8.2, "neighbours": "3 Si at 1.88 to 1.93 Å and 1 Ir at 2.09 Å", "replaces_atom": 168, "moved_off_that_site_A": 1.2, "counts_as_the_interface": false, "energy_eV": {"r2SCAN": 0.91}}, {"relaxed_in": "r2SCAN", "place": "the interior of IrSi", "sort": "in place of Si", "height_over_the_boundary_A": 9.5, "neighbours": "3 Ir at 1.99 to 2.03 Å", "replaces_atom": 206, "moved_off_that_site_A": 0.7, "counts_as_the_interface": false, "energy_eV": {"r2SCAN": 3.21, "HSE06": 3.44}}, {"relaxed_in": "r2SCAN", "place": "the interior of IrSi", "sort": "in place of Si", "height_over_the_boundary_A": 10.2, "neighbours": "3 Ir at 1.99 to 2.01 Å", "replaces_atom": 205, "moved_off_that_site_A": 0.7, "counts_as_the_interface": false, "energy_eV": {"r2SCAN": 3.33}}], "change_in_an_electrons_potential_energy": {"about": "In r²SCAN, with the dopant on that lowest site: the median over the other atoms in slices of 4 Å, against the deep atoms of Si.", "height_over_the_boundary_A": [-30, -27, -22, -17, -14, -10, -6, -2, 2, 6, 10, 14, 16], "eV": [0.0, 0.0, 0.0, 0.0, 0.0, 0.01, 0.0, -0.14, 0.0, -0.01, 0.0, 0.01, 0.01]}, "structures": {"about": "Cartesian positions in Å, both relaxed in r²SCAN. The doped one has the lowest site at the interface, and began from PET-MAD's relaxed structure. Atoms count from 1.", "cell": [[0.0, 6.6678, 0.0], [-11.5489, 0.0, 0.0], [0.0, 0.0, 61.0272]], "boundary_z": 38.2, "held_atoms": [1, 2, 8, 9, 15, 16, 22, 23, 29, 30, 36, 37, 43, 44, 45, 46, 47, 48, 172, 173, 174, 176, 184, 185, 186, 188, 196, 197, 198, 200, 208, 209, 210, 212], "clean": ["Si -1.924 3.335 7.995", "Si 0.001 4.446 8.755", "Si 0.000 4.447 11.109", "Si -9.624 5.558 11.896", "Si -9.624 5.558 14.252", "Si -7.699 0.001 15.038", "Si -7.700 0.001 17.395", "Si -3.849 0.001 7.995", "Si -1.924 1.112 8.755", "Si -1.925 1.113 11.109", "Si 0.000 2.224 11.896", "Si 0.000 2.224 14.252", "Si -9.624 3.335 15.038", "Si -9.624 3.335 17.395", "Si -9.623 3.335 7.995", "Si -7.699 4.446 8.755", "Si -7.699 4.447 11.109", "Si -5.774 5.558 11.896", "Si -5.774 5.558 14.252", "Si -3.850 0.001 15.038", "Si -3.850 0.001 17.395", "Si 0.001 0.001 7.995", "Si -9.623 1.112 8.755", "Si -9.624 1.113 11.109", "Si -7.699 2.224 11.896", "Si -7.699 2.224 14.252", "Si -5.775 3.335 15.038", "Si -5.775 3.335 17.395", "Si -5.774 3.335 7.995", "Si -3.849 4.446 8.755", "Si -3.849 4.447 11.109", "Si -1.925 5.558 11.896", "Si -1.925 5.558 14.252", "Si 0.000 0.001 15.038", "Si 0.000 0.001 17.395", "Si -7.699 0.001 7.995", "Si -5.774 1.112 8.755", "Si -5.774 1.113 11.109", "Si -3.849 2.224 11.896", "Si -3.850 2.224 14.252", "Si -1.925 3.335 15.038", "Si -1.925 3.335 17.395", "H -1.924 3.335 6.500", "H -3.849 0.001 6.500", "H -9.623 3.335 6.500", "H 0.001 0.001 6.500", "H -5.774 3.335 6.500", "H -7.699 0.001 6.500", "Si -5.775 1.112 18.181", "Si -5.775 1.112 20.538", "Si -3.850 2.224 21.323", "Si -3.851 2.224 23.681", "Si -1.925 3.335 24.466", "Si -1.925 3.335 26.823", "Si -11.549 4.443 27.615", "Si -11.549 4.441 29.976", "Si -9.627 5.569 30.750", "Si -7.700 4.446 18.181", "Si -7.700 4.446 20.538", "Si -5.775 5.557 21.324", "Si -5.776 5.556 23.681", "Si -3.851 0.001 24.464", "Si -3.851 0.002 26.820", "Si -1.928 1.113 27.609", "Si -1.930 1.113 29.966", "Si -0.004 2.212 30.761", "Si -1.925 1.112 18.181", "Si -1.926 1.112 20.538", "Si -0.001 2.223 21.324", "Si -0.001 2.223 23.681", "Si -9.626 3.335 24.465", "Si -9.626 3.336 26.821", "Si -7.703 4.447 27.609", "Si -7.705 4.448 29.965", "Si -5.777 5.543 30.760", "Si -3.850 4.446 18.180", "Si -3.850 4.446 20.537", "Si -1.925 5.557 21.323", "Si -1.926 5.557 23.680", "Si -0.002 6.667 24.469", "Si -0.002 6.667 26.827", "Si -9.626 1.114 27.605", "Si -9.627 1.117 29.960", "Si -7.698 2.224 30.744", "Si -9.625 1.112 18.180", "Si -9.625 1.112 20.537", "Si -7.700 2.223 21.323", "Si -7.701 2.224 23.680", "Si -5.776 3.333 24.468", "Si -5.777 3.332 26.827", "Si -3.852 4.447 27.603", "Si -3.852 4.448 29.958", "Si -1.927 5.557 30.745", "Si 0.000 4.446 18.181", "Si -0.001 4.446 20.538", "Si -9.625 5.558 21.323", "Si -9.625 5.558 23.681", "Si -7.700 0.001 24.466", "Si -7.700 0.002 26.824", "Si -5.775 1.108 27.615", "Si -5.774 1.105 29.975", "Si -3.853 2.233 30.750", "Si -9.629 5.579 33.107", "Si -7.685 0.007 33.892", "Si -7.662 6.654 36.250", "Si -5.736 1.033 37.173", "Si -5.412 0.447 39.555", "Si -0.007 2.202 33.123", "Si -9.629 3.351 33.838", "Si -9.608 3.365 36.173", "Si -7.720 4.453 37.061", "Si -7.918 4.777 39.385", "Si -5.779 5.531 33.122", "Si -3.859 0.016 33.844", "Si -3.844 0.030 36.182", "Si -1.957 1.116 37.068", "Si -2.164 1.447 39.392", "Si -7.698 2.222 33.098", "Si -5.789 3.303 33.950", "Si -5.797 3.283 36.339", "Si -3.853 4.473 36.898", "Si -4.037 4.718 39.190", "Si -1.929 5.555 33.099", "Si -0.020 6.640 33.941", "Si -0.030 6.625 36.326", "Si -9.622 1.132 36.865", "Si -9.767 1.362 39.150", "Si -3.856 2.242 33.107", "Si -1.917 3.341 33.898", "Si -1.899 3.321 36.259", "Si -11.508 4.373 37.139", "Si -11.206 3.798 39.502", "Ir -4.383 2.498 40.199", "Ir -1.655 0.769 43.072", "Ir -0.276 4.916 43.628", "Ir -3.317 6.498 40.685", "Si -4.026 1.502 42.420", "Si -0.818 5.834 41.278", "Si -2.625 5.762 44.570", "Si -2.230 1.685 45.384", "Ir -1.936 3.892 40.165", "Ir -10.415 2.385 43.218", "Ir -9.064 6.464 43.769", "Ir -0.138 1.642 40.605", "Si -1.167 3.133 42.313", "Si -9.514 0.835 41.706", "Si -11.348 0.666 44.611", "Si -10.945 3.343 45.379", "Ir -7.697 0.562 40.205", "Ir -4.613 5.745 43.263", "Ir -3.050 3.303 43.771", "Ir -5.942 4.979 40.670", "Si -7.007 6.430 42.429", "Si -3.733 4.217 41.720", "Si -5.603 4.017 44.558", "Si -5.153 6.675 45.429", "Ir -10.133 5.809 40.136", "Ir -7.547 3.992 43.086", "Ir -6.042 1.550 43.646", "Ir -9.079 3.134 40.632", "Si -9.853 4.748 42.307", "Si -6.581 2.449 41.340", "Si -8.441 2.323 44.581", "Si -8.056 4.924 45.387", "Ir -4.674 2.448 46.192", "Ir -1.724 0.760 49.293", "Ir -0.276 4.917 49.861", "Ir -3.158 -0.002 46.776", "Si -4.121 1.554 48.418", "Si -0.817 5.858 47.663", "Si -2.650 5.677 50.635", "Ir -4.642 2.445 52.315", "Ir -3.198 6.612 52.874", "Si -4.115 1.532 54.527", "Si -2.265 1.662 51.477", "Si -0.824 5.834 53.711", "Ir -1.668 4.176 46.210", "Ir -10.411 2.384 49.284", "Ir -8.948 6.551 49.834", "Ir -0.297 1.612 46.795", "Si -1.217 3.221 48.422", "Si -9.484 0.787 47.607", "Si -11.316 0.664 50.653", "Ir -1.754 4.112 52.315", "Ir -0.311 1.611 52.874", "Si -1.227 3.199 54.527", "Si -10.915 3.310 51.473", "Si -9.485 0.833 53.711", "Ir -7.531 0.753 46.193", "Ir -4.597 5.741 49.256", "Ir -3.159 3.249 49.819", "Ir -6.123 4.929 46.769", "Si -7.000 6.509 48.422", "Si -3.684 4.165 47.565", "Si -5.534 4.003 50.614", "Ir -7.529 0.778 52.315", "Ir -6.085 4.945 52.874", "Si -7.002 6.533 54.527", "Si -5.141 6.642 51.458", "Si -3.711 4.167 53.711", "Ir -10.461 5.722 46.224", "Ir -7.515 4.043 49.276", "Ir -6.069 1.550 49.823", "Ir -9.005 3.225 46.788", "Si -9.887 4.837 48.430", "Si -6.607 2.473 47.599", "Si -8.439 2.322 50.634", "Ir -10.416 5.779 52.315", "Ir -8.973 3.278 52.874", "Si -9.889 4.866 54.527", "Si -8.025 4.971 51.467", "Si -6.598 2.500 53.711"], "doped": ["Si -1.924 3.335 8.163", "Si 0.001 4.446 8.923", "Si -0.004 4.453 11.277", "Si -9.629 5.565 12.064", "Si -9.633 5.571 14.421", "Si -7.709 0.015 15.206", "Si -7.713 0.021 17.564", "Si -3.849 0.001 8.163", "Si -1.924 1.112 8.923", "Si -1.929 1.119 11.277", "Si -0.005 2.231 12.064", "Si -0.009 2.237 14.420", "Si -9.633 3.348 15.206", "Si -9.637 3.354 17.563", "Si -9.623 3.335 8.163", "Si -7.699 4.446 8.923", "Si -7.703 4.453 11.277", "Si -5.779 5.565 12.064", "Si -5.783 5.571 14.420", "Si -3.859 0.015 15.206", "Si -3.863 0.021 17.563", "Si 0.001 0.001 8.163", "Si -9.623 1.112 8.923", "Si -9.628 1.119 11.277", "Si -7.704 2.231 12.064", "Si -7.708 2.237 14.420", "Si -5.784 3.348 15.206", "Si -5.788 3.354 17.562", "Si -5.774 3.335 8.163", "Si -3.849 4.446 8.923", "Si -3.854 4.453 11.277", "Si -1.929 5.565 12.064", "Si -1.933 5.571 14.420", "Si -0.009 0.015 15.206", "Si -0.013 0.021 17.564", "Si -7.698 0.001 8.163", "Si -5.774 1.112 8.923", "Si -5.779 1.119 11.277", "Si -3.854 2.231 12.063", "Si -3.858 2.237 14.420", "Si -1.934 3.348 15.205", "Si -1.938 3.354 17.562", "H -1.924 3.335 6.668", "H -3.849 0.001 6.668", "H -9.623 3.335 6.668", "H 0.001 0.001 6.668", "H -5.774 3.335 6.668", "H -7.699 0.001 6.668", "Si -5.788 1.132 18.349", "Si -5.792 1.138 20.707", "Si -3.868 2.251 21.492", "Si -3.871 2.257 23.849", "Si -1.949 3.370 24.639", "Si -1.955 3.378 26.999", "Si -11.575 4.485 27.780", "Si -11.578 4.487 30.138", "Si -9.654 5.587 30.934", "Si -7.713 4.466 18.348", "Si -7.717 4.472 20.704", "Si -5.792 5.582 21.490", "Si -5.796 5.588 23.847", "Si -3.872 0.033 24.628", "Si -3.875 0.041 26.983", "Si -1.953 1.151 27.769", "Si -1.958 1.159 30.122", "Si -0.029 2.255 30.900", "Si -1.938 1.132 18.349", "Si -1.942 1.138 20.706", "Si -0.019 2.251 21.494", "Si -0.024 2.257 23.852", "Si -9.647 3.366 24.637", "Si -9.651 3.370 26.995", "Si -7.726 4.488 27.772", "Si -7.731 4.492 30.126", "Si -5.826 5.602 30.956", "Si -3.863 4.466 18.347", "Si -3.867 4.472 20.704", "Si -1.943 5.583 21.489", "Si -1.947 5.589 23.845", "Si -0.023 6.700 24.631", "Si -0.027 6.705 26.987", "Si -9.650 1.143 27.772", "Si -9.653 1.140 30.127", "Si -7.729 2.266 30.885", "Si -9.638 1.132 18.351", "Si -9.641 1.139 20.709", "Si -7.716 2.251 21.493", "Si -7.719 2.258 23.851", "Si -5.794 3.368 24.641", "Si -5.797 3.374 27.001", "Si -3.877 4.497 27.792", "Si -3.882 4.514 30.156", "Si -1.940 5.617 30.938", "Si -0.013 4.466 18.348", "Si -0.017 4.472 20.705", "Si -9.642 5.583 21.491", "Si -9.645 5.588 23.848", "Si -7.720 0.034 24.630", "Si -7.723 0.039 26.984", "Si -5.798 1.146 27.777", "Si -5.800 1.150 30.135", "Si -3.878 2.285 30.903", "Si -9.657 5.587 33.300", "Si -7.778 0.091 34.103", "Si -8.025 6.844 36.470", "Si -5.890 1.102 37.294", "Si -5.408 0.456 39.630", "Si -0.026 2.251 33.249", "Si -9.658 3.337 34.049", "Si -9.639 3.081 36.397", "Si -7.848 4.501 37.113", "Si -7.919 4.785 39.417", "Si -5.847 5.605 33.331", "Si -3.896 0.080 33.992", "Si -3.886 0.123 36.314", "Si -1.891 1.182 37.154", "Si -2.172 1.462 39.453", "Si -7.737 2.266 33.228", "Si -5.829 3.352 34.075", "Si -5.860 3.380 36.444", "Si -3.880 4.543 36.968", "Si -4.048 4.735 39.248", "Si -1.932 5.629 33.304", "Si 0.009 6.723 34.128", "Si 0.242 6.835 36.513", "C -9.676 1.194 37.042", "Si -9.733 1.319 38.979", "Si -3.880 2.304 33.252", "Si -1.929 3.395 34.035", "Si -1.881 3.427 36.385", "Si -11.422 4.456 37.218", "Si -11.206 3.788 39.517", "Ir -4.393 2.514 40.243", "Ir -1.607 0.783 43.068", "Ir -0.257 4.911 43.616", "Ir -3.320 6.509 40.742", "Si -4.020 1.516 42.473", "Si -0.814 5.853 41.260", "Si -2.602 5.777 44.568", "Si -2.202 1.698 45.396", "Ir -1.934 3.891 40.181", "Ir -10.397 2.374 43.188", "Ir -9.068 6.437 43.747", "Ir -0.084 1.629 40.558", "Si -1.144 3.123 42.297", "Si -9.501 0.800 41.677", "Si -11.322 0.661 44.613", "Si -10.935 3.345 45.354", "Ir -7.709 0.583 40.162", "Ir -4.606 5.740 43.290", "Ir -2.999 3.317 43.792", "Ir -5.954 4.993 40.717", "Si -7.006 6.409 42.440", "Si -3.718 4.218 41.752", "Si -5.622 3.999 44.544", "Si -5.147 6.653 45.456", "Ir -10.149 5.817 40.082", "Ir -7.597 3.945 43.073", "Ir -6.058 1.524 43.667", "Ir -9.097 3.099 40.575", "Si -9.855 4.732 42.259", "Si -6.592 2.432 41.350", "Si -8.443 2.279 44.587", "Si -8.067 4.895 45.375", "Ir -4.676 2.444 46.189", "Ir -1.709 0.769 49.292", "Ir -0.257 4.929 49.866", "Ir -3.134 0.015 46.774", "Si -4.120 1.554 48.417", "Si -0.797 5.869 47.668", "Si -2.640 5.678 50.629", "Ir -4.642 2.445 52.315", "Ir -3.198 6.612 52.874", "Si -4.115 1.532 54.527", "Si -2.267 1.664 51.476", "Si -0.824 5.834 53.711", "Ir -1.634 4.193 46.211", "Ir -10.408 2.383 49.293", "Ir -8.951 6.540 49.842", "Ir -0.257 1.623 46.799", "Si -1.206 3.233 48.423", "Si -9.486 0.778 47.630", "Si -11.313 0.667 50.663", "Ir -1.754 4.112 52.315", "Ir -0.311 1.612 52.874", "Si -1.227 3.199 54.527", "Si -10.914 3.312 51.478", "Si -9.485 0.833 53.711", "Ir -7.559 0.710 46.200", "Ir -4.584 5.735 49.245", "Ir -3.151 3.247 49.811", "Ir -6.147 4.899 46.765", "Si -6.997 6.483 48.426", "Si -3.673 4.164 47.548", "Si -5.531 3.997 50.603", "Ir -7.529 0.778 52.315", "Ir -6.085 4.945 52.874", "Si -7.002 6.533 54.527", "Si -5.137 6.634 51.453", "Si -3.711 4.167 53.711", "Ir -10.437 5.716 46.221", "Ir -7.521 4.021 49.273", "Ir -6.072 1.532 49.818", "Ir -9.016 3.194 46.788", "Si -9.877 4.822 48.429", "Si -6.611 2.443 47.589", "Si -8.438 2.313 50.642", "Ir -10.416 5.779 52.315", "Ir -8.972 3.278 52.874", "Si -9.889 4.866 54.527", "Si -8.019 4.961 51.465", "Si -6.598 2.500 53.711"]}, "notes_on_the_results": {"warnings": ["Inside IrSi, r²SCAN puts C 2.30 eV lower in place of Ir, so the main value from there isn't counted from its lowest site."]}, "run_times": ["r²SCAN relaxation in our DFT code, 24 runs (212 to 213 atoms): 168 to 486 s each on 16 vCPUs (AMD EPYC).", "search of the dopant's sites with the learned potential PET-MAD (212 atoms): 861 s on 16 vCPUs (Intel Xeon).", "r²SCAN single point in our DFT code, 25 runs (2 to 212 atoms): 3 to 584 s each on 16 vCPUs (AMD EPYC).", "HSE06 single point in our DFT code, 5 runs (212 atoms): 305 to 362 s each on 32 vCPUs (AMD EPYC).", "HSE06 single point in our DFT code, 5 runs (212 atoms): 196 to 225 s each on 16 vCPUs (AMD EPYC).", "r²SCAN relaxation in our DFT code, 4 runs (424 atoms): 490 to 888 s each on 32 vCPUs (AMD EPYC).", "r²SCAN single point in our DFT code, 4 runs (424 atoms): 275 to 515 s each on 32 vCPUs (AMD EPYC).", "r²SCAN band edges of a bulk crystal in our DFT code, 2 runs (2 atoms): 5 s each on 16 vCPUs (AMD EPYC).", "HSE06 band edges of a bulk crystal in our DFT code (2 atoms): 7 s on 16 vCPUs (AMD EPYC)."]}